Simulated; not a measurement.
{"formula": "PdSnSe3", "space_group": "C2/m", "property": "phonon spectrum", "method": {"name": "harmonic phonons by finite displacements in r²SCAN+rVV10", "program": "The DFT code for the forces and phonopy 4.13 for the interpolation, with our own scripts for the force constants and sums", "known_error": "In our tests of r²SCAN on insulators without moments, the highest optical frequency at Γ, without any longitudinal shift, was typically 1.3% from the measured one (91 crystals) and the entropy at 298 K 1.2% (62), with nine in ten within about 6 and 4%, but one soft polar mode was 30% too low."}, "notes": ["The force constants are from frozen waves at 6 distinct wavevectors, on a superlattice that is at least 7 Å across.", "The LO–TO splitting is from Born charges and ε∞ found by perturbation theory with r²SCAN.", "The sums over the modes are given whether or not the crystal survives to each temperature, and leave out anharmonicity and thermal expansion.", "An instability between the calculated wavevectors could be missed, as could a weak one to a uniform strain.", "The Debye temperature is that of a Debye spectrum with the same mean frequency, and can lie far from the usual one, which rests on the sound waves.", "The dispersion's lines are in the reciprocal axes of the conventional cell, and run from Γ up to the wave that doubles the primitive cell. A point with * is interpolated, which is least sure for the lowest branches, and can make a real mode imaginary. At ζ = 0 the longitudinal modes have their shift for that direction. On a superlattice under 10 Å across, a low mode with * can be off by half or more, as one was in our test of HfVGe.", "Wavevectors q are in the reciprocal axes of the conventional cell.", "The values leave out spin–orbit coupling."], "caution": "Some of these results are doubtful; see the notes after them.", "structure": {"cell": {"a": 15.346, "b": 3.754, "c": 9.606, "beta": 107.01}, "sites": [["Pd", "4i", 0.1212, 0, 0.4732], ["Sn", "4i", 0.4132, 0, 0.1876], ["Se", "4i", 0.1328, 0, 0.9952], ["Se", "4i", 0.3135, 0, 0.3605], ["Se", "4i", 0.4131, 0, 0.701]], "relaxed_in": "r²SCAN+rVV10", "starting_structure": "a calculated one from the Alexandria database"}, "values": {"has_imaginary_modes": false, "highest_frequency_cm-1": 264, "optical_frequencies_at_gamma_cm-1": [29, 36, 36, 45, 48, 53, 60, 80, 81, 93, 102, 165, 166, 171, 186, 189, 210, 210, 221, 224, 231, 233, 233, 242, 251, 253, 264], "frequencies_at_zone_boundary_cm-1": {"q = (0, 0, 1/2)": [15, 22, 23, 32, 35, 38, 43, 51, 52, 67, 69, 81, 90, 99, 165, 165, 171, 186, 188, 210, 211, 222, 224, 232, 232, 233, 242, 251, 262, 264], "q = (1, 0, 0)": [18, 20, 28, 33, 41, 41, 42, 46, 57, 69, 74, 78, 93, 103, 164, 167, 169, 183, 188, 206, 212, 221, 222, 230, 233, 234, 243, 256, 257, 260], "q = (1, 0, 1/2)": [22, 24, 33, 34, 36, 41, 48, 49, 52, 68, 70, 76, 93, 103, 164, 166, 170, 184, 188, 206, 212, 221, 224, 231, 232, 234, 243, 253, 259, 261], "q = (1/2, 1/2, 0)": [42, 52, 64, 64, 72, 74, 81, 83, 90, 105, 109, 120, 124, 127, 144, 151, 184, 192, 194, 196, 218, 220, 223, 224, 225, 238, 240, 241, 243, 246], "q = (1/2, 1/2, 1/2)": [44, 48, 61, 68, 72, 74, 83, 84, 91, 104, 108, 119, 125, 128, 144, 151, 183, 192, 194, 197, 218, 221, 224, 225, 225, 239, 240, 241, 243, 246]}, "dispersion_cm-1": {"(ζ, 0, 0)": {"ζ = 0": [0, 0, 0, 29, 36, 36, 45, 48, 53, 61, 80, 81, 93, 104, 165, 166, 172, 186, 189, 209, 210, 221, 224, 231, 233, 233, 242, 251, 258, 264], "ζ = 1/2*": [12, 13, 24, 34, 34, 38, 44, 44, 56, 65, 77, 80, 93, 104, 165, 166, 170, 184, 189, 207, 211, 221, 223, 231, 233, 234, 242, 252, 258, 262], "ζ = 1": [18, 20, 28, 33, 41, 41, 42, 46, 57, 69, 74, 78, 93, 103, 164, 167, 169, 183, 188, 206, 212, 221, 222, 230, 233, 234, 243, 256, 257, 260]}, "(0, ζ, 0)": {"ζ = 0": [0, 0, 0, 29, 36, 36, 45, 48, 53, 60, 80, 81, 93, 102, 165, 166, 171, 186, 189, 209, 210, 224, 231, 231, 233, 242, 242, 251, 253, 264], "ζ = 1/2*": [42, 52, 63, 65, 72, 74, 81, 83, 90, 105, 109, 120, 123, 127, 144, 152, 185, 191, 194, 196, 218, 220, 223, 224, 225, 239, 240, 241, 243, 246], "ζ = 1": [18, 20, 28, 33, 41, 41, 42, 46, 57, 69, 74, 78, 93, 103, 164, 167, 169, 183, 188, 206, 212, 221, 222, 230, 233, 234, 243, 256, 257, 260]}, "(0, 0, ζ)": {"ζ = 0": [0, 0, 0, 29, 36, 36, 45, 48, 53, 60, 81, 81, 93, 102, 165, 166, 171, 186, 189, 209, 210, 221, 224, 231, 233, 233, 242, 252, 260, 264], "ζ = 1/4*": [9, 15, 20, 28, 36, 37, 45, 47, 53, 64, 74, 82, 92, 101, 165, 166, 171, 186, 188, 210, 210, 221, 224, 232, 232, 233, 242, 251, 261, 264], "ζ = 1/2": [15, 22, 23, 32, 35, 38, 43, 51, 52, 67, 69, 81, 90, 99, 165, 165, 171, 186, 188, 210, 211, 222, 224, 232, 232, 233, 242, 251, 262, 264]}}, "density_of_states": {"bin_width_cm-1": 20, "percent_of_modes": [1, 5, 11, 12, 9, 6, 3, 4, 7, 8, 4, 18, 12, 1]}, "mean_frequency_cm-1": 147, "mean_frequency_by_element_cm-1": {"Pd": 144, "Sn": 142, "Se": 151}, "debye_temperature_of_the_mean_frequency_K": 283, "widest_gap_cm-1": 16, "branch_groups": [{"branches": 14, "range_cm-1": [0, 128], "kinetic_energy_percent": {"Se": 52, "Pd": 24, "Sn": 24}}, {"branches": 16, "range_cm-1": [144, 264], "kinetic_energy_percent": {"Se": 67, "Sn": 17, "Pd": 17}}], "zero_point_energy_meV_per_atom": 27.4, "vibrational_free_energy_meV_per_atom": {"50 K": 26, "100 K": 20, "200 K": -3, "298 K": -38, "600 K": -189, "1000 K": -447}, "vibrational_entropy_J_per_K_mol_atoms": {"50 K": 6.4, "100 K": 15.6, "200 K": 29.4, "298 K": 38.6, "600 K": 55.6, "1000 K": 68.2}, "isochoric_heat_capacity_J_per_K_mol_atoms": {"50 K": 9.4, "100 K": 17.0, "200 K": 22.3, "298 K": 23.7, "600 K": 24.6, "1000 K": 24.8}, "isochoric_specific_heat_at_298_K_J_per_g_K": 0.256, "mean_on_site_force_constant_N_per_m": {"Pd": 164, "Sn": 195, "Se": 130}, "rms_displacement_along_one_axis_at_298_K_Å": {"Pd": 0.113, "Sn": 0.125, "Se": 0.127}, "rms_displacement_along_one_axis_at_0_K_Å": {"Pd": 0.04, "Sn": 0.041, "Se": 0.046}, "rms_displacement_by_axis_at_298_K_Å": {"Pd": {"a": 0.136, "b": 0.091, "c": 0.114}, "Sn": {"a": 0.148, "b": 0.1, "c": 0.128}, "Se": {"a": 0.158, "b": 0.101, "c": 0.124}}}, "ground_state": {"method": "r²SCAN+rVV10", "program": "dft", "energy_above_hull_meV_per_atom": 46, "magnetic_order": "none"}, "notes_on_the_results": {"notes": ["The optical frequencies at Γ are without the shift of the longitudinal modes, which takes none above the highest.", "The zone's boundary is listed only where a wave doubles the cell. The softest mode there has 64% of its kinetic energy on Se and 34% on Sn, and moves the atoms mostly along a. Se moves furthest.", "The displacements are rough, since they rest on long waves that slide layers, chains or molecules past one another.", "The remaining notes are on the crystal's structure and ground state.", "At its size, the gap in r²SCAN+rVV10 is typically 20 to 40% too narrow, by our tests, and can be under half the real one."]}, "run_times": {"this_property": ["r²SCAN+rVV10 single point, 83 runs: from 22 s (10 atoms, 256 k-points) to 94 s (20 atoms, 128 k-points) on 16 vCPUs (AMD EPYC), summing to 80 min.", "r²SCAN DFPT permittivity and Born charges with their ground state (10 atoms, 96 k-points, further k-points of its own for the field's response): 87 s on 16 vCPUs (AMD EPYC).", "phonopy, phonon spectrum and thermal properties from given force constants (10 atoms): 2 s on 4 vCPUs (AMD EPYC).", "phonopy, phonon density of states from given force constants (10 atoms): 2 s on 4 vCPUs (AMD EPYC).", "phonopy, phonon dispersion from given force constants (10 atoms): 1 s on 4 vCPUs (AMD EPYC).", "Together these used 22 vCPU-hours."]}}